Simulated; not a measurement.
{"formula": "Sc3ZrAg2", "space_group": "P4/mmm", "property": "electric field gradients and quadrupole couplings", "method": {"name": "r²SCAN", "program": "dft", "known_error": "In our tests on 74 crystals, 83 quadrupole couplings of various elements lay typically 10% from the measured ones, and within 25% four times in five, though small ones can be far off."}, "notes": ["The gradients are for atoms at rest. Vzz is the tensor's principal value of largest size. A coupling is the size of eQVzz/h, for the isotope's tabulated quadrupole moment Q (Stone, IAEA, INDC(NDS)-0833, 2021). A site's number counts its element's sites in the structure's order."], "caution": "Some of these results are doubtful; see the notes after them.", "values": {"sites": {"Sc1": {"Vzz_1e21_V_per_m2": 0.26, "asymmetry": 0.0, "Vzz_axis": "along c", "isotope": "45Sc", "quadrupole_coupling_size_MHz": 1.38, "highest_NQR_line_MHz": 0.295}, "Sc2": {"Vzz_1e21_V_per_m2": 0.11, "asymmetry": 0.0, "Vzz_axis": "along c", "isotope": "45Sc", "quadrupole_coupling_size_MHz": 0.581, "highest_NQR_line_MHz": 0.125}, "Zr": {"Vzz_1e21_V_per_m2": 3.12, "asymmetry": 0.0, "isotope": "91Zr", "quadrupole_coupling_size_MHz": 13.3, "highest_NQR_line_MHz": 3.98}, "Ag": {"Vzz_1e21_V_per_m2": -2.01, "asymmetry": 0.0}}}, "structure": {"cell": {"a": 3.333, "c": 11.45}, "sites": [["Sc", "1a", 0, 0, 0], ["Sc", "2g", 0, 0, 0.3111], ["Zr", "1d", 0.5, 0.5, 0.5], ["Ag", "2h", 0.5, 0.5, 0.1551]], "relaxed_in": "r²SCAN", "starting_structure": "a calculated one from the Alexandria database"}, "ground_state": {"method": "r²SCAN", "program": "dft", "energy_above_hull_meV_per_atom": 22, "magnetic_order": "none"}, "notes_on_the_results": {"notes": ["At Sc1, a coarser mesh of k-points changes the gradient by 7%.", "At Sc2, a coarser mesh of k-points changes the gradient by 13%.", "At Zr and Ag, a coarser mesh of k-points may change the gradient by up to a quarter, or by 0.04 × 10²¹ V/m² where it is small."]}, "run_times": {"this_property": ["r²SCAN single point with electric field gradients (6 atoms, 2,890 k-points): 10 s on 16 vCPUs (AMD EPYC).", "r²SCAN single point with electric field gradients (6 atoms, 1,452 k-points): 18 s on 4 vCPUs (AMD EPYC).", "Together these used 3.9 vCPU-minutes."]}}